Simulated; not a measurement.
{"formula": "CrRhPt2", "space_group": "I4/mmm", "property": "optical response and colour of a metal", "method": {"name": "r²SCAN", "program": "dft", "known_error": "In our tests on 21 metals, its reflectance near 633 nm missed the measured one by 4 percentage points in the median, but by 19 to 28 in copper, TiN and AuAl₂, and in an earlier test by 38 in VN."}, "notes": ["The spectrum is that of independent particles, without local fields or spin–orbit coupling. The free electrons' damping isn't calculated, but taken as 0.1 eV. The transitions between bands are smeared by 0.1 eV, and their lifetimes, which would smooth peaks and dips, are left out.", "A reflectance is a flat surface's at normal incidence, and the colour is that of its mirror reflection in daylight. They and ε are means over polarisations. The film is free-standing and has that mean ε, and the sunlight is AM1.5G. The sphere is far smaller than the wavelength, and a value for a range is a mean over photon energy.", "These are the figures of the magnetic order that is given, and can change much with that order. The plasma energy and colour can be far off if the moments are false.", "The lowest plasmon is taken as the first energy at which ε₁ rises through zero with an ε₂ under 2, or under 5 if that zero is sharp.", "The remaining notes are on the crystal's structure and ground state.", "r²SCAN puts the magnetic metals Cr, Fe and Co too low in energy beside many of their compounds, so one that has been made can seem unstable, most of all where that element is among its competing phases.", "r²SCAN can give a metal moments that are too large, or that the real one lacks, and can choose the wrong order."], "values": {"unscreened_plasma_energy_of_free_electrons_eV": 5.01, "least_unscreened_plasma_energy_over_polarisations_eV": 4.3, "polarisation_of_plasmon_and_onset": "across c", "lowest_plasmon_eV": null, "interband_onset_eV": null, "reflectance_percent": {"450 nm": 62, "550 nm": 65, "633 nm": 69, "650 nm": 70}, "permittivity_at_633_nm": {"ε1": -14, "ε2": 26}, "interband_ε2": {"0.5 eV": 116, "0.75 eV": 78, "1 eV": 58, "1.25 eV": 51, "1.5 eV": 41, "2 eV": 25, "3 eV": 19, "5 eV": 5.8}, "plasmonic_quality_−ε1/ε2_at_633_nm": 0.53, "colour_CIELAB": {"L*": 85, "a*": 1, "b*": 3, "C*": 3}, "sunlight_absorbed_by_an_opaque_piece_percent": 29, "daylight_through_a_10_nm_film_percent": 17, "width_of_hyperbolic_range_eV": 0.0, "absorption_of_a_small_sphere_in_water_um2_per_um3": {"400 to 700 nm": 11, "700 to 1350 nm": 2.8}, "mean_interband_ε2_from_800_to_2500_nm": 65}, "structure": {"cell": {"a": 3.84, "c": 7.822}, "sites": [["Cr", "2a", 0, 0, 0], ["Rh", "2b", 0, 0, 0.5], ["Pt", "4d", 0, 0.5, 0.25]], "relaxed_in": "r²SCAN", "starting_structure": "a calculated one from the Alexandria database"}, "ground_state": {"method": "r²SCAN", "program": "dft", "energy_above_hull_meV_per_atom": 47, "magnetic_order": "antiferromagnetic"}, "notes_on_the_results": {"notes": ["The free electrons' plasma energy is 5.01 eV (5.3 across c and 4.3 along c). The plasmon is given for light polarised across c, where the crystal conducts best. That polarisation's ε₁ first rises through zero at 8.95 eV, but with an ε₂ of 2.7 that is too damped to count as a plasmon. With such a loss a zero counts only if its width is under a fifth of its energy, and this one's width is 5.09 eV. That polarisation has no plasmon up to 24 eV.", "For light polarised across c, the ε₂ of the transitions between bands is already over 1 at 0.3 eV, the lowest energy that is looked at, so no onset is given.", "At 633 nm, depending on the polarisation, it reflects 71% across c and 65% along c, a contrast of 6 points.", "The absorption of a small sphere of it in water has no strong, clear peak between 0.5 and 5 eV, but rises to 81 μm² per μm³ by 5 eV. The sphere's plasmon needs ε₁ near −3.5 and a small ε₂.", "The remaining notes are on the crystal's structure and ground state.", "Another structure of this formula, one from OQMD in space group P4/mmm, lies 25 meV per atom below the crystal."]}, "run_times": {"this_property": ["r²SCAN single point with independent-particle optics (8 atoms, 810 k-points, 405-point k-mesh for the optics, 145 bands, k·p interpolation between the k-points, spin-polarised): 4.1 min on 4 vCPUs (Intel Xeon)."]}}